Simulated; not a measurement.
{"formula": "GaAl5", "space_group": "P-3m1", "property": "Bader charges", "method": {"name": "r²SCAN, with Bader's analysis of the density", "program": "our DFT code", "known_error": "In our tests on over 100 crystals, our DFT code's and VASP's mean charges of an element differed by 0.01 e in the median, and by about 0.3 e at most, in perchlorates, where our DFT code's match a calculation with all the electrons."}, "notes": ["Sites are numbered by element in the order of the structure's list, and are given only where an element's atoms differ by 0.05 e or more.", "A Bader charge is not an oxidation state: in a salt it's usually smaller, and in an alloy it also counts how the atoms share the space.", "Our own script averages the atoms' charges, and gives any maximum of the density on a bond between two like atoms of a non-metal or metalloid to those atoms.", "Electrons between the atoms, as in an electride, count as an atom's unless the density has a maximum there."], "structure": {"cell": {"a": 2.856, "c": 13.675}, "sites": [["Ga", "1a", 0, 0, 0], ["Al", "1b", 0, 0, 0.5], ["Al", "2d", "1/3", "2/3", 0.1675], ["Al", "2d", "1/3", "2/3", 0.6667]], "relaxed_in": "r²SCAN", "starting_structure": "a calculated one from the Alexandria database"}, "values": {"mean_charges_e": {"Ga": -0.52, "Al": 0.1}, "charges_of_unlike_sites_e": {"Al1": 0.02, "Al2": 0.23, "Al3": 0.02}, "mean_basin_volumes_Å3": {"Ga": 18.5, "Al": 15.6}}, "ground_state": {"method": "r²SCAN", "program": "our DFT code", "energy_above_hull_meV_per_atom": 33, "magnetic_order": "none"}, "run_times": {"this_property": ["Our DFT code, r²SCAN single point with Bader charges (6 atoms, 972 k-points): 10 s on 4 vCPUs (AMD EPYC)."]}}